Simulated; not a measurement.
{"material": "amorphous SiO₂/largely crystalline HfO₂ with an oxide layer of Sr, at 3.6×10¹⁴ cations/cm²", "family": "thinner and thicker dipole layers between amorphous silica and largely crystalline hafnia", "design": {"dopant": "Sr", "codopant": null, "share": 50, "cations": 4}, "added_cations_1e14_per_cm2": {"Sr": 3.63}, "method": "Learned potentials made this structure. NEP89 quenched the two films, and PET-MAD relaxed them, and then, with every mass set to 25 u, melted the middle of the stack at 5000 K, held it at 3200 K for 4.5 ps, cooled it to 1400 K in 9 ps and then to 100 K, and relaxed it. r²SCAN at 500 eV (PAW, Γ point, dipole correction) then relaxed it for up to 12 steps, towards 0.12 eV/Å. Atoms tagged 0 stayed where the potentials put them, and those tagged 2 moved as one body. The undoped stacks' and crystalline oxides' values were calculated beforehand in the DFT code, with the same PAW files. A threshold shift is the vacuum step of a blank, which is the same stack with a layer of HfO₂, less this stack's. The blank's layer has as many cations as this one. What HSE06 adds to the blank is taken from a blank with eight. No cell was tested for whether bonds still join the silica to the hafnia.", "check_against_measurements": "At this dose the method failed its check. With La, Al and Y, mean shifts from the blank were 0.165 V off, where predicting no shift gives 0.166, though the three came out in the measured order. From the stack with no layer, which wasn't the check's zero, they were 0.05 V off. The measured values were interpolated or scaled from other doses, and the other elements and quantities are unchecked at this one. Measured with Sr alone, in other stacks: the most negative of five caps of unknown dose (Kirsch et al., Applied Physics Letters, 2008), whose shifts were 0.25 to 0.6 V in size (Sivasubramani et al., VLSI Symposium 2007).", "limits": "There is no silicon channel, gate metal or fixed charge, and the layer was put at the interface by hand. The potentials have no explicit long-range electrostatics. PET-MAD's energies favour large dipoles more than r²SCAN's do, so it probably exaggerates differences between layers. The slab's free faces can set its gap. The melt's height is fixed by an assumed volume for each oxide, which the added thickness mostly repeats.", "note": "This is one small glass. Its step scatters from glass to glass by 0.6 to 1.2 V, depending on the layer, so only the mean of many is a prediction. A state's shares are as the DFT code divides it among the atoms, and another division would give other shares.", "zero_of_the_shifts": "The blank only adds HfO₂ to HfO₂, which should shift nothing, yet its vacuum step lies 0.21 ± 0.05 V from that of the stack with no layer, for an unknown cause. So the zero of these shifts is unsure by about that much, and those from the blank were mostly more negative than the measured ones.", "threshold_shift_of_all_cells_V": {"mean": -0.639, "standard_error": 0.076, "cells": 128, "mean_from_the_stack_with_no_layer": -0.425}, "r2SCAN": {"vacuum_step_hafnia_less_silica_eV": -1.967, "slab_gap_eV": 3.502, "highest_filled_state_shares": {"Si": 0.04, "O": 0.95, "Hf": 0.0, "Sr": 0.02}, "lowest_empty_state_shares": {"Si": 0.0, "O": 0.41, "Hf": 0.59, "Sr": 0.0}, "threshold_shift_V": -0.249, "largest_force_left_eV_per_angstrom": 0.12, "dopants": {"Sr": {"effective_coordination_number": 5.0, "oxygen_bond_angstrom": 2.546, "share_of_its_oxygens_on_Si": 0.72, "share_of_its_oxygens_on_Hf": 0.56}}, "Si_O_Si_bridges": 39, "oxygens_on_one_Si": 18, "O_O_bonds": 0}, "structure_from_the_learned_potentials": {"cell_angstrom": [10.5, 10.5, 28.0], "elements": "Si O Si Si Si O O Si O O Si O O O O O Si O Si O O O O Si O Si Si O O O O Si O O O Si Si Si O O O Si Si Si Si O Si O O O O O O Si O O Si O O O O O O O O O Si O O Si O O Hf Hf O O O O Hf O Hf O O O O O O O Hf O O O O Hf Hf O O O Hf Hf O O Hf Hf O O O Hf O O O O O O O Hf Hf O Hf O O O O O O O O Hf O Hf O Hf Hf O O Hf O Hf O Hf O Hf Hf O Sr O Sr O Sr O O Sr", "tags": "00010100000110000111010101100011010000111011011010101100001101001110101121222121112211121121222212212221221122112221221111221112121121122122111111111111", "positions_angstrom": [[4.517, 4.554, 6.256], [3.075, 4.313, 6.95], [4.161, 9.939, 6.274], [4.615, 8.235, 12.872], [8.043, 7.101, 6.339], [4.276, 0.846, 10.304], [4.951, 3.144, 5.6], [3.866, 0.668, 8.754], [1.1, 3.578, 8.616], [8.564, 9.489, 8.705], [5.426, 1.963, 6.617], [0.436, 1.837, 12.217], [9.853, 10.422, 10.684], [9.339, 2.092, 8.345], [1.422, 2.11, 6.509], [8.844, 5.83, 5.743], [1.598, 0.598, 7.09], [6.147, 1.704, 14.332], [3.412, 0.412, 11.635], [7.281, 0.599, 10.458], [9.036, 8.365, 6.401], [6.201, 8.385, 13.178], [6.899, 2.22, 7.182], [6.859, 8.927, 17.656], [2.257, 0.732, 8.568], [5.564, 5.84, 11.282], [8.334, 9.967, 10.25], [7.51, 6.721, 7.837], [4.508, 1.939, 7.971], [8.569, 0.456, 6.448], [7.018, 6.253, 11.914], [7.495, 7.722, 12.418], [5.689, 4.797, 7.363], [3.65, 5.643, 14.663], [2.621, 10.382, 6.054], [6.006, 6.187, 8.136], [9.541, 4.578, 6.458], [8.461, 1.982, 6.963], [5.107, 4.353, 11.596], [5.671, 6.117, 9.692], [8.022, 8.633, 11.195], [9.264, 9.726, 7.238], [3.909, 4.538, 15.841], [2.761, 7.041, 14.979], [1.624, 3.633, 7.063], [1.959, 0.03, 11.063], [0.507, 0.294, 11.685], [5.227, 0.574, 5.802], [4.443, 6.883, 11.952], [0.638, 4.596, 6.199], [9.764, 3.548, 10.544], [5.017, 7.252, 7.415], [1.258, 6.895, 14.554], [4.943, 1.785, 15.381], [9.304, 4.631, 8.092], [4.519, 5.859, 5.265], [5.155, 7.275, 5.788], [0.322, 10.137, 7.282], [8.675, 7.563, 13.535], [4.143, 9.57, 12.135], [6.736, 7.377, 5.404], [3.696, 8.158, 14.217], [4.384, 8.617, 5.367], [4.37, 9.854, 7.913], [2.477, 4.448, 16.561], [8.591, 2.993, 12.836], [10.036, 3.226, 12.126], [8.979, 3.137, 5.942], [4.061, 0.431, 15.737], [10.008, 3.449, 8.977], [3.415, 1.608, 12.694], [0.455, 4.327, 12.828], [3.731, 2.949, 21.214], [2.053, 7.151, 18.53], [8.974, 1.538, 20.729], [3.733, 1.577, 22.689], [1.983, 4.067, 20.912], [10.179, 2.489, 15.374], [0.232, 2.952, 21.21], [6.886, 2.806, 19.049], [5.351, 1.553, 18.672], [1.696, 1.957, 17.212], [5.479, 1.538, 20.728], [3.728, 6.837, 22.66], [3.985, 3.111, 14.972], [0.154, 7.92, 19.086], [1.848, 9.329, 17.813], [1.986, 9.324, 20.9], [5.313, 6.449, 18.502], [5.16, 4.968, 16.824], [7.231, 4.397, 22.733], [0.812, 5.504, 18.566], [3.728, 4.395, 22.735], [0.234, 8.207, 21.181], [5.479, 5.545, 22.298], [8.98, 4.064, 20.918], [8.487, 0.293, 14.011], [3.737, 9.633, 22.719], [8.984, 0.282, 22.306], [10.051, 9.062, 17.424], [5.479, 4.065, 20.923], [0.233, 4.397, 22.727], [7.234, 8.204, 21.185], [9.58, 9.274, 14.17], [0.23, 6.837, 22.652], [5.477, 6.792, 20.706], [3.659, 0.293, 18.63], [9.269, 6.043, 18.578], [5.488, 9.322, 20.903], [1.983, 6.797, 20.702], [9.546, 7.045, 16.945], [5.63, 7.964, 17.036], [7.228, 1.579, 22.69], [0.235, 9.634, 22.719], [0.233, 1.578, 22.68], [9.927, 2.307, 17.354], [3.735, 8.204, 21.182], [7.228, 6.837, 22.661], [7.092, 3.849, 17.198], [3.896, 8.081, 19.01], [7.154, 5.576, 18.41], [9.164, 4.201, 17.654], [8.975, 6.793, 20.703], [7.238, 9.634, 22.724], [3.465, 5.595, 18.797], [3.729, 2.827, 19.11], [10.209, 0.402, 18.28], [1.983, 5.545, 22.291], [5.92, 10.244, 17.862], [7.228, 2.951, 21.216], [0.53, 2.821, 19.129], [8.196, 2.185, 14.701], [8.981, 5.545, 22.293], [8.138, 9.288, 16.774], [7.64, 4.095, 15.314], [5.486, 0.283, 22.307], [1.987, 1.54, 20.727], [2.161, 3.942, 18.428], [8.983, 9.322, 20.901], [1.986, 0.283, 22.305], [8.064, 1.927, 16.779], [1.693, 0.758, 18.771], [3.94, 9.377, 17.219], [5.485, 2.369, 16.82], [6.237, 2.147, 11.762], [0.536, 9.896, 13.036], [1.706, 1.175, 14.735], [0.231, 9.671, 15.705], [2.928, 4.143, 12.634], [2.968, 7.45, 16.585], [7.22, 8.126, 19.017], [9.793, 5.476, 14.715]]}, "structure_after_r2SCAN": {"cell_angstrom": [10.5, 10.5, 28.0], "elements": "Si O Si Si Si O O Si O O Si O O O O O Si O Si O O O O Si O Si Si O O O O Si O O O Si Si Si O O O Si Si Si Si O Si O O O O O O Si O O Si O O O O O O O O O Si O O Si O O Hf Hf O O O O Hf O Hf O O O O O O O Hf O O O O Hf Hf O O O Hf Hf O O Hf Hf O O O Hf O O O O O O O Hf Hf O Hf O O O O O O O O Hf O Hf O Hf Hf O O Hf O Hf O Hf O Hf Hf O Sr O Sr O Sr O O Sr", "tags": "00010100000110000111010101100011010000111011011010101100001101001110101121222121112211121121222212212221221122112221221111221112121121122122111111111111", "positions_angstrom": [[4.517, 4.554, 6.256], [3.075, 4.313, 6.95], [4.161, 9.939, 6.274], [4.813, 8.021, 12.888], [8.043, 7.101, 6.339], [4.387, 0.749, 10.286], [4.951, 3.144, 5.6], [3.866, 0.668, 8.754], [1.1, 3.578, 8.616], [8.564, 9.489, 8.705], [5.426, 1.963, 6.617], [0.534, 1.564, 11.587], [10.104, 9.678, 10.76], [9.339, 2.092, 8.345], [1.422, 2.11, 6.509], [8.844, 5.83, 5.743], [1.598, 0.598, 7.09], [6.378, 1.342, 14.32], [3.588, 0.142, 11.599], [7.72, 0.456, 10.755], [9.036, 8.365, 6.401], [6.393, 8.072, 13.244], [6.899, 2.22, 7.182], [7.04, 8.608, 17.675], [2.257, 0.732, 8.568], [5.654, 5.645, 11.257], [8.512, 9.682, 10.32], [7.51, 6.721, 7.837], [4.508, 1.939, 7.971], [8.569, 0.456, 6.448], [7.125, 5.956, 11.912], [7.637, 7.433, 12.378], [5.689, 4.797, 7.363], [3.785, 5.377, 14.614], [2.621, 10.382, 6.054], [6.006, 6.187, 8.136], [9.541, 4.578, 6.458], [8.461, 1.982, 6.963], [5.189, 4.147, 11.512], [5.717, 6.049, 9.693], [7.963, 8.312, 11.068], [9.264, 9.726, 7.238], [4.132, 4.267, 15.777], [2.912, 6.787, 14.922], [1.624, 3.633, 7.063], [2.214, -0.4, 10.942], [0.757, -0.036, 11.516], [5.227, 0.574, 5.802], [4.574, 6.691, 11.967], [0.638, 4.596, 6.199], [9.722, 3.573, 10.544], [5.017, 7.252, 7.415], [1.409, 6.683, 14.44], [5.176, 1.49, 15.365], [9.304, 4.631, 8.092], [4.519, 5.859, 5.265], [5.155, 7.275, 5.788], [0.322, 10.137, 7.282], [8.931, 7.278, 13.365], [4.455, 9.391, 12.127], [6.736, 7.377, 5.404], [3.844, 7.944, 14.203], [4.384, 8.617, 5.367], [4.37, 9.854, 7.913], [2.72, 4.098, 16.522], [8.82, 2.55, 12.82], [10.168, 2.905, 11.982], [8.979, 3.137, 5.942], [4.283, 0.15, 15.731], [10.008, 3.449, 8.977], [3.441, 1.304, 12.686], [0.632, 3.875, 12.818], [3.94, 2.613, 21.205], [2.272, 6.826, 18.509], [9.183, 1.202, 20.719], [3.942, 1.24, 22.679], [2.193, 3.731, 20.902], [10.397, 2.079, 15.37], [0.441, 2.616, 21.2], [7.105, 2.492, 19.03], [5.566, 1.25, 18.66], [1.919, 1.647, 17.219], [5.689, 1.202, 20.719], [3.938, 6.5, 22.65], [4.275, 2.843, 14.906], [0.357, 7.587, 19.063], [2.07, 9.009, 17.819], [2.195, 8.987, 20.891], [5.55, 6.136, 18.479], [5.392, 4.695, 16.74], [7.441, 4.061, 22.723], [1.04, 5.17, 18.545], [3.937, 4.058, 22.725], [0.444, 7.871, 21.171], [5.689, 5.209, 22.288], [9.189, 3.728, 20.908], [8.793, -0.182, 14.1], [3.946, 9.297, 22.709], [9.194, -0.054, 22.296], [10.271, 8.721, 17.38], [5.688, 3.728, 20.913], [0.443, 4.061, 22.718], [7.443, 7.867, 21.175], [10.018, 8.893, 14.015], [0.44, 6.5, 22.643], [5.686, 6.456, 20.697], [3.865, -0.0, 18.604], [9.494, 5.698, 18.552], [5.698, 8.985, 20.894], [2.193, 6.46, 20.692], [9.746, 6.695, 16.919], [5.83, 7.658, 17.007], [7.438, 1.243, 22.68], [0.445, 9.298, 22.709], [0.443, 1.242, 22.67], [10.128, 1.961, 17.35], [3.945, 7.868, 21.172], [7.438, 6.501, 22.651], [7.321, 3.526, 17.148], [4.106, 7.763, 18.988], [7.379, 5.25, 18.374], [9.388, 3.864, 17.63], [9.185, 6.457, 20.693], [7.447, 9.298, 22.714], [3.688, 5.28, 18.744], [3.947, 2.518, 19.108], [10.432, 0.064, 18.235], [2.192, 5.209, 22.281], [6.108, 9.923, 17.888], [7.438, 2.614, 21.206], [0.748, 2.482, 19.122], [8.446, 1.734, 14.684], [9.19, 5.208, 22.284], [8.355, 8.983, 16.877], [7.885, 3.702, 15.268], [5.696, -0.054, 22.298], [2.196, 1.204, 20.717], [2.385, 3.611, 18.392], [9.193, 8.986, 20.892], [2.196, -0.054, 22.295], [8.271, 1.579, 16.767], [1.898, 0.435, 18.768], [4.142, 9.072, 17.214], [5.706, 2.068, 16.808], [6.442, 2.006, 11.761], [0.887, 9.896, 13.043], [1.971, 0.865, 14.786], [0.5, 9.252, 15.66], [3.065, 3.811, 12.585], [3.111, 7.138, 16.537], [7.33, 7.769, 19.029], [9.945, 5.137, 14.63]]}, "run_times": ["melt and quench of 2 cells with the learned potential PET-MAD, 64 runs (152 atoms): 2,214 to 6,472 s each on 4 vCPUs (AMD EPYC, Intel Xeon).", "r²SCAN relaxation, 128 runs (152 atoms): 79 to 532 s each on 16 vCPUs (AMD EPYC, Intel Xeon).", "HSE06 single point, 4 runs (152 atoms): 392 to 471 s each on 16 vCPUs (AMD EPYC)."]}